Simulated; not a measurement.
{"formula": "GdMnO3", "space_group": "Pnma", "property": "sound speeds, the Debye temperature, and rough estimates of the thermal conductivity", "method": {"name": "Christoffel's equation for sound, starting from the crystal as relaxed in AM05", "program": "VASP 6.6.1", "in_general": "The elastic constants, from strained cells in the ground state's own method, give the speeds and the Debye temperature. Cahill's model gives the conductivity of a glass, and Slack's formula a rough one for the crystal, with no scattering calculated and the anharmonicity guessed from Poisson's ratio. In our test on 51 measured crystals, with r²SCAN's elastic constants, Slack's was typically off by a factor of 2.6, either way. The ground state's own program gives the stresses. Our own scripts fit the elastic constants to them, and apply the published formulas.", "caveats": ["The ground state's runs didn't search the filling of the open d or f shell, so a state of lower energy, perhaps with a gap, may have been missed."]}, "values": {"longitudinal_sound_speed_of_a_polycrystal_in_km/s": null, "shear_sound_speed_of_a_polycrystal_in_km/s": null, "Debye_mean_of_the_sound_speeds_in_km/s": null, "highest_sound_speed_in_any_direction_in_km/s": null, "lowest_sound_speed_in_any_direction_in_km/s": null, "acoustic_impedance_of_a_polycrystal_in_MRayl": null, "Debye_temperature_from_the_elastic_constants_in_K": null, "least_lattice_thermal_conductivity_at_300_K_by_Cahill's_model_in_W/(m_K)": null, "lattice_thermal_conductivity_at_300_K_by_Slack's_formula_in_W/(m_K)": null}, "structure": {"cell": {"a": 5.624, "b": 7.546, "c": 5.276}, "sites": [["Gd", "4c", 0.0714, 0.25, 0.482], ["Mn", "4a", 0, 0, 0], ["O", "4c", 0.4713, 0.25, 0.5993], ["O", "8d", 0.1941, 0.551, 0.7007]], "relaxed_in": "AM05", "starting_structure": "a measured one from the Crystallography Open Database"}, "notes_on_the_results": {"notes": ["Sound, from the elastic constants by VASP's AM05: not settled, since a strained cell's calculation failed."]}, "run_times": {"this_calculation": ["The learned potential PET-OMat, finite-difference Hessian to precondition DFT's relaxation, 2 runs (20 atoms): 15 s each on 4 vCPUs (AMD EPYC).", "VASP, AM05 relaxation in a fixed cell for the elastic constants, unfinished (20 atoms, 880 k-points, spin-polarised): 5.0 h on 32 vCPUs (AMD EPYC).", "Together these used 160 vCPU-hours."]}}